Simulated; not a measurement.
{"formula": "Y2Ni2Sb", "space_group": "P4/mbm", "property": "optical response and colour of a metal", "method": {"name": "r²SCAN", "program": "dft", "known_error": "In our tests on 21 metals, its reflectance near 633 nm missed the measured one by 4 percentage points in the median, but by 19 to 28 in copper, TiN and AuAl₂, and in an earlier test by 38 in VN."}, "notes": ["The spectrum is that of independent particles, without local fields or spin–orbit coupling. The free electrons' damping isn't calculated, but taken as 0.1 eV. The transitions between bands are smeared by 0.1 eV, and their lifetimes, which would smooth peaks and dips, are left out.", "A reflectance is a flat surface's at normal incidence, and the colour is that of its mirror reflection in daylight. They and ε are means over polarisations. The film is free-standing and has that mean ε, and the sunlight is AM1.5G. The sphere is far smaller than the wavelength, and a value for a range is a mean over photon energy.", "The lowest plasmon is taken as the first energy at which ε₁ rises through zero with an ε₂ under 2, or under 5 if that zero is sharp. The strongest peak of energy loss can lie far higher. Over 8 eV ε₁ often grazes zero, so the plasmon can be many eV wide, and another zero could have counted. Its energy hasn't been tested against measurement."], "values": {"unscreened_plasma_energy_of_free_electrons_eV": 3.24, "least_unscreened_plasma_energy_over_polarisations_eV": 2.72, "polarisation_of_plasmon_and_onset": "along c", "lowest_plasmon_eV": 14.81, "interband_onset_eV": null, "reflectance_percent": {"450 nm": 50, "550 nm": 54, "633 nm": 57, "650 nm": 57}, "permittivity_at_633_nm": {"ε1": -1.5, "ε2": 22}, "interband_ε2": {"0.5 eV": 66, "0.75 eV": 34, "1 eV": 24, "1.25 eV": 27, "1.5 eV": 31, "2 eV": 21, "3 eV": 13, "5 eV": 7.5}, "plasmonic_quality_−ε1/ε2_at_633_nm": 0.07, "colour_CIELAB": {"L*": 79, "a*": 1, "b*": 4, "C*": 4}, "sunlight_absorbed_by_an_opaque_piece_percent": 43, "daylight_through_a_10_nm_film_percent": 25, "width_of_hyperbolic_range_eV": 0.0, "absorption_of_a_small_sphere_in_water_um2_per_um3": {"400 to 700 nm": 17, "700 to 1350 nm": 4.9}, "mean_interband_ε2_from_800_to_2500_nm": 33}, "structure": {"cell": {"a": 7.082, "c": 3.952}, "sites": [["Y", "4g", 0.1769, 0.6769, 0], ["Ni", "4h", 0.3806, 0.8806, 0.5], ["Sb", "2b", 0, 0, 0.5]], "relaxed_in": "r²SCAN", "starting_structure": "a calculated one from the Alexandria database"}, "ground_state": {"method": "r²SCAN", "program": "dft", "energy_above_hull_meV_per_atom": 141, "magnetic_order": "none"}, "notes_on_the_results": {"notes": ["The free electrons' plasma energy is 3.24 eV (2.7 across c and 4.1 along c). The plasmon is given for light polarised along c, where the crystal conducts best. That polarisation's ε₁ first rises through zero at 0.89 eV, but with an ε₂ of 16 that is too damped to count as a plasmon. The lowest zero that is sharp, or has little loss, is the plasmon at 14.81 eV.", "Up to 8 eV, the mean ε₂ of the transitions between bands has a local peak of 32 at 1.4 eV. For light polarised along c, the ε₂ of the transitions between bands is already over 1 at 0.3 eV, the lowest energy that is looked at, so no onset is given. A clear window, in which it stays under 1 just above the plasmon, is looked for only where the plasmon lies under 5 eV.", "At 633 nm, by axis, ε is 0.34 + 24i across c and −5.0 + 18i along c.", "The absorption of a small sphere of it in water has no strong, clear peak between 0.5 and 5 eV, but rises to 65 μm² per μm³ by 5 eV. The sphere's plasmon needs ε₁ near −3.5 and a small ε₂.", "From 2.85 eV to 3.84 eV, ε₁ is negative for one polarisation and positive for another, and that is the widest of several such stretches. But to count as hyperbolic it has to be larger in size than ε₂ in both, and no such range is 0.05 eV wide. Within that stretch it comes nearest at 3.12 eV, where ε is −3.9 + 13i across c and 2.1 + 8.9i along c."]}, "run_times": {"this_property": ["r²SCAN single point with independent-particle optics (10 atoms, 300 k-points, 150-point k-mesh for the optics, 174 bands, k·p interpolation between the k-points): 97 s on 4 vCPUs (AMD EPYC)."]}}